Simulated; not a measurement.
{"formula": "Cs2Ba2(CO3)3", "space_group": "I2_13", "property": "Pockels effect", "method": {"name": "r²SCAN perturbation theory for χ⁽²⁾, the Raman tensors, the Born charges and the vibrations at Γ, in a clamped cell at 0 K and at low optical frequency", "program": "The DFT code, with our own scripts for combining those by Veithen, Gonze and Ghosez's formula", "known_error": "In our tests on ten bulk crystals with gaps over 1.5 eV in r²SCAN, a main entry was typically 16% from the measured one and 0.6 to 1.3 times it, but three or four times off against films of AlN and GaN, and other entries were rougher."}, "notes": ["r is in Voigt's notation, with x, y and z along a, b and c. Symmetry gives the entries that aren't listed, and all change sign in the inverted crystal.", "Each largest value is over all polarisations of the light and directions of the field. The field's sense, which isn't given, is the one that makes r positive, and its parts' signs follow that.", "A field E changes the refractive index n by −n³rE/2.", "A direction in square brackets is a lattice vector's.", "The remaining notes are on the crystal's structure and ground state.", "The gap in r²SCAN is typically 20 to 30% too narrow, by our tests."], "structure": {"cell": {"a": 10.364}, "sites": [["Cs", "8a", 0.0594, 0.0594, 0.0594], ["Ba", "8a", 0.2902, 0.2902, 0.2902], ["C", "12b", 0.4103, 0, 0.25], ["O", "12b", 0.2851, 0, 0.25], ["O", "24c", 0.0283, 0.1065, 0.7672]], "relaxed_in": "r²SCAN", "starting_structure": "a calculated one from the Materials Project"}, "values": {"largest_r_pm_per_V": 0.25, "largest_n3r_pm_per_V": 1.08, "largest_n3r_over_the_permittivity_along_the_field_pm_per_V": 0.14, "of_the_largest_r": {"light_polarised": "along [111]", "field": "along [111]", "electrons_part_pm_per_V": -0.16, "ions_part_pm_per_V": 0.41, "clamped_permittivity_along_the_field": 7.87, "vibrations_that_give_most": [{"frequency_cm-1": 147, "part_pm_per_V": -0.72, "kinetic_energy": "84% on O"}, {"frequency_cm-1": 182, "part_pm_per_V": 0.44, "kinetic_energy": "72% on O, 16% on Ba and 11% on C"}, {"frequency_cm-1": 156, "part_pm_per_V": -0.43, "kinetic_energy": "79% on O and 13% on C"}]}, "r_pm_per_V": {"r41": -0.22}, "electrons_parts_pm_per_V": {"r41": 0.14}, "ions_parts_pm_per_V": {"r41": -0.36}, "refractive_index": 1.629}, "ground_state": {"method": "r²SCAN", "program": "dft", "energy_above_hull_meV_per_atom": 0, "magnetic_order": "none"}, "notes_on_the_results": {"notes": ["The electrons' response keeps r²SCAN's own gap, which is about 5.2 eV on its k-mesh, though a mesh can miss the band edges. The cell is clamped, as above its acoustic resonances, so the part that a piezoelectric strain adds is left out.", "An assumed error of 0.06 eV/Å² in the force constants could change the largest r by about 0.22 pm/V.", "The product n³r is largest for about the same light and field as r.", "The ratio of n³r to the clamped permittivity along the field is largest for about the same light and field as r."]}, "run_times": {"this_property": ["r²SCAN DFPT Raman tensors and χ⁽²⁾ with their ground state (32 atoms, 2×2×2 k-mesh, further k-points of its own for the field's response): 49 s on 16 vCPUs (Intel Xeon).", "r²SCAN DFPT Γ-point phonons, permittivity and Born charges with their ground state (32 atoms, 3×3×3 k-mesh, further k-points of its own for the field's response): 72 s on 16 vCPUs (AMD EPYC).", "Together these used 32 vCPU-minutes."]}}